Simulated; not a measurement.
{"formula": "Lu2Ge2O7", "space_group": "C2/m", "property": "orbital make-up of the electronic states", "method": {"name": "r²SCAN, with Löwdin's projections of the states", "program": "our DFT code", "known_error": "In our tests on 61 crystals, our DFT code and VASP agreed within 0.05 eV on a centre and 1 point on a share nine times in ten, but another choice of orbitals often changes a share by 10 to 60% of itself, and typically moves a centre by 0.1 eV, or by 0.3 for an early metal's d and 0.7 for a metal's p."}, "notes": ["Our DFT code projects the states on free atoms' orbitals, made orthogonal by Löwdin's method, and our own script averages over energy, so counts and shares are approximate.", "A shell's centre is the mean energy of the middle 80% of its filled states, over all its element's atoms, and its marks are the means around their 10% and 90% points. Its count includes its share of the bonds, so a formally empty shell has one too.", "What a shell has below the lowest energy that is counted, as in the 2s bands of N, O and F, is left out, so its count can be short.", "Energies are from the valence-band top, and states are counted down to −12 eV, or −17 for Ge 4s. A shell may have gaps between its marks, so its centre is a mean and needn't be a level. Weight in a distant band can pull a mark far out, and the centre too.", "The shares of the highest filled and the lowest empty state are means over any states that are degenerate with them. Those within 0.3 eV can differ, since a flatter band nearby can outweigh that state.", "The d shell of Lu is wide enough to take in part of the neighbours' states, so its weight in the filled states can be too high.", "r²SCAN puts Lu's filled 4f levels too high, so their centre is too shallow, and their share of the highest filled states can be too high.", "These states are calculated without spin–orbit coupling, which would split Lu 4f.", "The remaining notes are on the crystal's structure and ground state.", "The gap in r²SCAN is typically 20 to 30% too narrow, by our tests."], "caution": "Some of these results are doubtful; see the notes after them.", "values": {"filled_shells": {"Lu 5d": {"electrons_per_atom": 1.1, "centre_eV": -2.53, "lower_mark_eV": -4.8, "upper_mark_eV": -0.8}, "Lu 4f": {"electrons_per_atom": 14.0, "centre_eV": -1.4, "lower_mark_eV": -1.9, "upper_mark_eV": -0.9}, "Ge 4s": {"electrons_per_atom": 0.5, "centre_eV": -6.89, "lower_mark_eV": -7.8, "upper_mark_eV": -4.8}, "Ge 4p": {"electrons_per_atom": 1.0, "centre_eV": -3.83, "lower_mark_eV": -5.1, "upper_mark_eV": -2.1}, "O 2p": {"electrons_per_atom": 5.0, "centre_eV": -2.02, "lower_mark_eV": -4.9, "upper_mark_eV": -0.4}}, "shares_within_0.3_eV_of_the_valence_band_top_percent": {"O 2p": 83, "Lu 4f": 14, "Lu 5d": 1, "the rest": 2}, "shares_within_0.3_eV_of_the_conduction_band_bottom_percent": {"Ge 4s": 19, "O 2p": 8, "Ge 4p": 2, "Lu 5d": 1, "the rest": 70}, "shares_of_the_highest_filled_state_percent": {"O 2p": 87, "Lu 4f": 11, "Lu 5d": 1, "the rest": 1}, "shares_of_the_lowest_empty_state_percent": {"Ge 4s": 18, "O 2p": 6, "Ge 4p": 1, "Lu 5d": 1, "the rest": 74}}, "structure": {"cell": {"a": 6.862, "b": 8.99, "c": 4.953, "beta": 102.37}, "sites": [["Lu", "4g", 0, 0.3071, 0], ["Ge", "4i", 0.231, 0, 0.4084], ["O", "2c", 0, 0, 0.5], ["O", "4i", 0.4023, 0, 0.7252], ["O", "8j", 0.2398, 0.1606, 0.211]], "relaxed_in": "r²SCAN", "starting_structure": "a calculated one from the Alexandria database"}, "ground_state": {"method": "r²SCAN", "program": "our DFT code", "energy_above_hull_meV_per_atom": 28, "magnetic_order": "none"}, "notes_on_the_results": {"notes": ["The rest of the states lies in shells that aren't named, such as most elements' outer s, or in no orbital, as between the atoms. At the conduction-band bottom it is so large that the named shells are a poor description. Most metals' empty p shells aren't projected on, so their neighbours' counts and shares take in part of that weight.", "The remaining notes are on the crystal's structure and ground state.", "The crystal lies 28 meV per atom above another structure of this formula, one built by analogy with a form of Ho₂Ge₂O₇, in space group Fd-3m.", "Another structure of this formula, a measured one (COD 1563634) in space group P4_12_12, lies 9 meV per atom below the crystal."]}, "run_times": {"this_property": ["Our DFT code, r²SCAN single point with density of states (11 atoms, 5×5×5 k-mesh, 1,452-point k-mesh for the density of states): 21 s on 16 vCPUs (AMD EPYC)."]}}